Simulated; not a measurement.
{"material": "I4/mmm TiH₂(101) on I4/mmm TiAl₃(001)", "family": "joints between two conductors", "design": {"substrate": "TiAl3", "film": "TiH2", "fit": 1}, "method": "One abrupt interface between two stoichiometric slabs in vacuum, at 0 K, with the film strained to the substrate. Indices are on the axes of each space group's standard setting. Each crystal was relaxed beforehand in r²SCAN+rVV10 in VASP. The learned potential PET-MAD ranked its faces and endings, and with D3 chose the arrangement, and but for magnetic metals and some other magnets set the film's thinning and inner displacements and each slab's far face, which DFT holds as they are. r²SCAN+rVV10 in our DFT code (PAW, 480 eV, dipole correction) relaxed up to 6 Å on each side of the interface, and the same atoms of each slab alone, for up to three pairs of endings. The values are those of the pair with the highest work of separation less the cost of its two cuts, which is the potential's less what the bare slabs gain in DFT.", "check_against_measurements": {"summary": "The works were compared with published values for 30 pairs. The 6 pairs of solid elements, whose values rest on estimated surface energies, were 0.27 J/m² off (root mean square), but the 24 of a metal on a carbide, nitride or boride, mostly measured as liquid drops and then raised by 28% (the median by which the solid metals' calculated surface energies exceed their liquids' measured surface tensions), were 1.3 J/m² too high on average, and their differences hardly beat predicting none (1.15 against 1.26 J/m²). The work functions of 41 faces, nearly all of elements, were 0.31 eV off, and 0.11 eV too low on average. Works between other compounds, and the distance, are unchecked. About a fifth of the library was added after this comparison: most of its magnets, ordered alloys and semimetals, every crystal of over 24 atoms, and those with Pr, Nd or a noble gas.", "properties": {"work of separation": {"bar": "missed, with an error in a change of 1.18 J/m², against a bar of 0.45 and 1.44 for predicting no change", "least_change_taken_as_resolved": "1.45 J/m²"}, "contact potential": {"bar": "missed, with an error in a change of 0.41 eV, against a bar of 0.30 and 0.82 for predicting no change", "least_change_taken_as_resolved": "0.45 eV"}}}, "warnings": ["Nothing tests how far the two crystals would react in time, or whether this interface could be grown. Other faces, endings or oxygen contents can give very different values."], "substrate": {"formula": "TiAl3", "space_group": "I4/mmm", "lattice_lengths_A": [3.816, 3.816, 8.548], "face": "(001)", "cells_in_the_ending": 1, "outer_planes_before_relaxing": "TiAl, Al₂ at 2.1 Å", "on_the_relaxed_bare_face": "each element's outermost atom lies at a depth of 0.0 Å for Al and 0.1 Å for Ti", "bare_work_function_eV": 4.34}, "film": {"formula": "TiH2", "space_group": "I4/mmm", "lattice_lengths_A": [3.194, 3.194, 4.168], "face": "(101)", "cells_in_the_ending": 1, "outer_planes_before_relaxing": "H, Ti at 0.6 Å, H at 1.3 Å, H at 2.5 Å", "on_the_relaxed_bare_face": "each element's outermost atom lies at a depth of 0.0 Å for H and 0.8 Å for Ti", "note": "The lattice lengths are the unstrained crystal's, and the bare levels the strained film's.", "bare_work_function_eV": 3.98}, "fit": "5 cells of TiH₂(101) on 3 of TiAl₃(001), with [10-1] along [110], in 43.7 Å² and 96 atoms; the film is strained by +2.8% and +1.4% in the plane and −2.2% along its normal", "values": {"work_of_separation_J_per_m2": 3.01, "shortest_distance_across_A": 1.83, "contact_potential_eV": -0.36}, "standard_errors": {}, "definitions": {"work_of_separation_J_per_m2": "The energy to part the interface into two relaxed slabs, with the film still strained.", "shortest_distance_across_A": "The shortest distance between an atom of the substrate and one of the film.", "contact_potential_eV": "The film's work function less the substrate's, on the bare faces that join."}, "search": ["the learned potential PET-MAD, with D3's dispersion, relaxed 32 placings of 2 pairs of endings, and has a work of separation of 3.00 J/m² for this one", "TiAl₃ ends, before relaxing and in one cell of its face, in TiAl, Al₂ at 2.1 Å", "TiH₂ ends, before relaxing and in one cell of its face, in H, Ti at 0.6 Å, H at 1.3 Å, H at 2.5 Å"], "other_endings": ["in the same DFT with TiAl₃ ending in Al₂, TiAl at 2.1 Å, which ranks 0.60 J/m² behind: contact potential −0.25 eV and work of separation 2.38 J/m², with a bare work function of 4.23 eV for TiAl₃ and H–Al nearest across (its joined cell's furthest atom, of Ti, moved 0.20 Å)"], "bonding": "shortest distance across 1.83 Å (H–Ti, the film's atom first); contacts within 1.17 times their covalent radii and 0.7 Å of both atoms' shortest: H–Ti 6.9 per nm² at 1.83–1.93 Å, Ti–Al 2.3 per nm² at 2.77 Å", "structure": {"cell_A": [[3.816, 3.816, 0.0], [-7.631, 3.816, 0.0], [0.0, 0.0, 34.56]], "symbols": "Al Al Ti Al Al Al Ti Al Al Al Ti Al Al Al Ti Al Al Al Ti Al Al Al Ti Al Al Al Ti Al Al Al Ti Al Al Al Ti Al H Ti H H Ti H H Ti H H Ti H H Ti H H Ti H H Ti H H Ti H H Ti H H Ti H H Ti H H Ti H H Ti H H Ti H H Ti H H Ti H H Ti H H Ti H H Ti H H Ti H", "substrate_atoms": 36, "positions_from_the_learned_potential_A": [[-5.73, 3.82, 6.73], [-3.82, 1.91, 6.73], [-3.81, 3.81, 8.77], [-1.91, 5.72, 8.83], [-0.0, 5.72, 10.92], [-5.72, 3.82, 10.91], [-1.9, 5.73, 13.02], [-3.81, 3.83, 13.05], [-5.71, 3.84, 15.16], [-3.79, 1.92, 15.16], [-3.81, 3.82, 17.28], [-1.92, 5.72, 17.14], [1.91, 3.82, 6.73], [-3.82, 5.72, 6.73], [-3.81, 7.63, 8.77], [1.91, 1.91, 8.83], [-3.82, 5.72, 10.92], [1.91, 3.82, 10.91], [1.9, 1.91, 13.03], [3.81, 3.81, 13.05], [1.88, 3.79, 15.18], [-3.82, 5.74, 15.15], [-3.77, 7.57, 17.28], [1.86, 1.94, 17.34], [-1.91, 3.82, 6.73], [0.0, 1.91, 6.73], [0.0, 3.81, 8.77], [-1.91, 1.91, 8.83], [-0.0, 1.91, 10.92], [-1.91, 3.82, 10.91], [-1.91, 1.9, 13.03], [-0.0, 3.81, 13.05], [-1.9, 3.82, 15.15], [-0.03, 1.88, 15.18], [-0.06, 3.86, 17.28], [-1.87, 1.86, 17.34], [2.75, 3.49, 27.83], [0.22, 0.95, 27.07], [1.51, 2.25, 26.52], [0.29, 1.03, 25.23], [1.59, 2.33, 24.62], [2.88, 3.62, 24.06], [1.64, 2.39, 22.74], [2.94, 3.68, 22.18], [0.41, 1.15, 21.59], [3.01, 3.71, 20.3], [1.29, 4.21, 19.67], [1.73, 2.47, 19.16], [-5.64, 4.25, 27.83], [-4.36, 5.53, 27.07], [-3.07, 6.83, 26.52], [-4.29, 5.61, 25.23], [-2.99, 6.91, 24.62], [-5.51, 4.39, 24.06], [-2.94, 6.96, 22.74], [-5.46, 4.44, 22.17], [-4.18, 5.73, 21.57], [-5.47, 4.44, 20.28], [0.39, 1.29, 19.67], [-3.01, 7.13, 19.0], [-2.59, 5.02, 27.83], [-1.31, 6.29, 27.07], [-3.83, 3.78, 26.52], [-5.05, 2.55, 25.23], [-3.76, 3.86, 24.62], [-2.46, 5.15, 24.06], [-3.7, 3.92, 22.74], [-2.42, 5.21, 22.17], [-4.94, 2.68, 21.56], [-2.43, 5.2, 20.28], [-4.17, 5.75, 19.64], [-3.69, 3.94, 19.13], [-3.35, 1.96, 27.83], [-2.07, 3.24, 27.07], [-0.78, 4.54, 26.52], [-2.0, 3.32, 25.23], [-0.7, 4.62, 24.62], [-3.22, 2.1, 24.06], [-0.66, 4.68, 22.74], [-3.18, 2.16, 22.17], [-1.89, 3.44, 21.57], [-3.19, 2.16, 20.28], [-4.99, 2.65, 19.65], [-0.51, 4.63, 19.0], [-0.3, 2.73, 27.83], [0.98, 4.0, 27.07], [-1.54, 1.49, 26.52], [1.05, 4.08, 25.23], [-1.47, 1.57, 24.62], [-0.17, 2.86, 24.06], [-1.42, 1.63, 22.74], [-0.13, 2.93, 22.18], [1.17, 4.21, 21.59], [-0.1, 3.01, 20.31], [-1.88, 3.46, 19.64], [-1.35, 1.73, 19.16]], "relaxed_positions_A": [[-5.73, 3.82, 6.73], [-3.82, 1.91, 6.73], [-3.81, 3.81, 8.77], [-1.91, 5.72, 8.83], [-0.0, 5.72, 10.92], [-5.72, 3.82, 10.91], [-1.9, 5.73, 13.02], [-3.81, 3.82, 13.05], [-5.71, 3.86, 15.15], [-3.78, 1.92, 15.15], [-3.8, 3.83, 17.31], [-1.91, 5.72, 17.09], [1.91, 3.82, 6.73], [-3.82, 5.72, 6.73], [-3.81, 7.63, 8.77], [1.91, 1.91, 8.83], [-3.82, 5.72, 10.92], [1.91, 3.82, 10.91], [1.9, 1.9, 13.03], [3.81, 3.81, 13.06], [1.88, 3.77, 15.18], [-3.82, 5.74, 15.14], [-3.78, 7.55, 17.31], [1.85, 1.94, 17.35], [-1.91, 3.82, 6.73], [0.0, 1.91, 6.73], [0.0, 3.81, 8.77], [-1.91, 1.91, 8.83], [-0.0, 1.91, 10.92], [-1.91, 3.82, 10.91], [-1.91, 1.9, 13.03], [-0.0, 3.81, 13.05], [-1.89, 3.81, 15.14], [-0.04, 1.88, 15.18], [-0.08, 3.85, 17.3], [-1.88, 1.85, 17.36], [2.69, 3.43, 27.88], [0.15, 0.89, 27.11], [1.45, 2.19, 26.57], [0.22, 0.97, 25.28], [1.52, 2.27, 24.67], [2.81, 3.56, 24.1], [1.62, 2.37, 22.79], [2.92, 3.68, 22.23], [0.39, 1.15, 21.62], [3.01, 3.72, 20.35], [1.29, 4.21, 19.71], [1.74, 2.46, 19.23], [-5.71, 4.19, 27.88], [-4.43, 5.47, 27.11], [-3.13, 6.77, 26.57], [-4.36, 5.55, 25.28], [-3.06, 6.85, 24.67], [-5.58, 4.33, 24.1], [-2.96, 6.95, 22.79], [-5.47, 4.43, 22.22], [-4.19, 5.72, 21.6], [-5.46, 4.46, 20.31], [0.4, 1.29, 19.7], [-2.99, 7.13, 19.02], [-2.66, 4.96, 27.88], [-1.38, 6.23, 27.11], [-3.9, 3.72, 26.57], [-5.12, 2.49, 25.28], [-3.82, 3.8, 24.67], [-2.53, 5.09, 24.1], [-3.72, 3.9, 22.79], [-2.42, 5.21, 22.22], [-4.96, 2.67, 21.58], [-2.4, 5.23, 20.29], [-4.15, 5.77, 19.69], [-3.66, 3.96, 19.14], [-3.42, 1.91, 27.88], [-2.14, 3.18, 27.11], [-0.84, 4.48, 26.57], [-2.07, 3.26, 25.28], [-0.77, 4.56, 24.67], [-3.29, 2.04, 24.1], [-0.68, 4.66, 22.79], [-3.19, 2.15, 22.22], [-1.91, 3.43, 21.6], [-3.17, 2.16, 20.31], [-4.96, 2.67, 19.64], [-0.5, 4.64, 19.02], [-0.37, 2.67, 27.88], [0.91, 3.94, 27.11], [-1.61, 1.43, 26.57], [0.98, 4.02, 25.28], [-1.53, 1.51, 24.67], [-0.24, 2.8, 24.1], [-1.44, 1.61, 22.79], [-0.13, 2.92, 22.23], [1.15, 4.2, 21.62], [-0.1, 3.0, 20.35], [-1.85, 3.48, 19.7], [-1.36, 1.74, 19.23]], "largest_force_eV_per_A": 0.017}, "run_times": ["structure search with the learned potential PET-MAD and D3 (96 atoms): 142 s on 16 vCPUs (AMD EPYC).", "r²SCAN+rVV10 relaxation of a slab in our DFT code, 5 runs (36 to 96 atoms): 27 to 118 s each on 16 vCPUs (AMD EPYC).", "r²SCAN+rVV10 single point of a slab in our DFT code, 5 runs (36 to 96 atoms): 17 to 68 s each on 16 vCPUs (AMD EPYC)."]}